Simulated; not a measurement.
{"material": "amorphous SiO₂/largely crystalline HfO₂ with an oxide layer of 75% Ba and 25% Pb", "family": "dipole layers between amorphous silica and largely crystalline hafnia", "design": {"dopant": "Pb", "codopant": "Ba", "share": 75}, "added_cations_1e14_per_cm2": {"Ba": 5.44, "Pb": 1.81}, "method": "Learned potentials made this structure. NEP89 quenched the two films, and PET-MAD relaxed them, and then, with every mass set to 25 u, melted the middle of the stack at 5000 K, held it at 3200 K for 4.5 ps, cooled it to 1400 K in 9 ps and then to 100 K, and relaxed it. r²SCAN at 500 eV (PAW, Γ point, dipole correction) then relaxed it for up to 12 steps, towards 0.12 eV/Å. Atoms tagged 0 stayed where the potentials put them, and those tagged 2 moved as one body. The undoped stacks' and crystalline oxides' values were calculated beforehand in the DFT code, with the same PAW files. A threshold shift is the vacuum step of a blank, which is the same stack with a layer of HfO₂, less this stack's.", "check_against_measurements": "This method missed its check: for six elements, differences between mean shifts were 0.32 V off, where 0.25 was allowed and predicting no change gives 0.44. That supports a large change's direction, and not its size. The other quantities are unchecked. No measured shift was compared for Ba. No measured shift was compared for Pb.", "limits": "There is no silicon channel, gate metal or fixed charge, and the layer was put at the interface by hand. The potentials have no explicit long-range electrostatics. PET-MAD's energies favour large dipoles more than r²SCAN's do, so it probably exaggerates differences between layers. The slab's free faces can set its gap. The melt's height is fixed by an assumed volume for each oxide, which the added thickness mostly repeats.", "note": "This is one small glass. Its step scatters from glass to glass by 0.6 to 1.2 V, depending on the layer, so only the mean of many is a prediction. A state's shares are as the DFT code divides it among the atoms, and another division would give other shares.", "zero_of_the_shifts": "The blank only adds HfO₂ to HfO₂, which should shift nothing, yet its vacuum step lies 0.26 ± 0.05 V from that of the stack with no layer, for an unknown cause. So the zero of these shifts is unsure by about that much, and those from the blank were mostly more negative than the measured ones.", "threshold_shift_of_all_cells_V": {"mean": -1.368, "standard_error": 0.085, "cells": 128, "mean_from_the_stack_with_no_layer": -1.103}, "r2SCAN": {"vacuum_step_hafnia_less_silica_eV": -0.259, "slab_gap_eV": 4.015, "highest_filled_state_shares": {"O": 0.86, "Si": 0.0, "Hf": 0.05, "Ba": 0.03, "Pb": 0.06}, "lowest_empty_state_shares": {"O": 0.45, "Si": 0.03, "Hf": 0.15, "Ba": 0.12, "Pb": 0.24}, "threshold_shift_V": -1.03, "largest_force_left_eV_per_angstrom": 0.067, "dopants": {"Ba": {"effective_coordination_number": 5.5, "oxygen_bond_angstrom": 2.683, "share_of_its_oxygens_on_Si": 0.38, "share_of_its_oxygens_on_Hf": 0.62}, "Pb": {"effective_coordination_number": 3.21, "oxygen_bond_angstrom": 2.313, "share_of_its_oxygens_on_Si": 0.29, "share_of_its_oxygens_on_Hf": 0.71}}, "Si_O_Si_bridges": 45, "oxygens_on_one_Si": 6, "O_O_bonds": 0}, "structure_from_the_learned_potentials": {"cell_angstrom": [10.5, 10.5, 30.0], "elements": "O O O Si O Si Si Si Si O O O Si O O Si O O Si O Si O O Si O Si O Si O Si O O O O O Si O O Si O Si O O O O O O Si O O O O O O O Si O Si Si Si Si O Si O O O O O Si O O O O Hf O Hf Hf O O O O O O O O O Hf Hf O O O Hf O Hf O O O O Hf O Hf O O O Hf O Hf Hf O O O O Hf Hf Hf O Hf Hf O Hf O O O Hf Hf Hf O O O Hf O Hf O O O O O O O O Hf O O O Ba Pb O O Ba O O O Ba Ba O Pb Ba Ba O O", "tags": "1010011110010111110000110000100011111101010100100001000111101011010101002212212212222111212111222221221121112122122111121111221212211121211112221111111111111111", "positions_angstrom": [[0.523, 3.844, 10.343], [8.64, 5.703, 7.73], [2.579, 9.93, 9.297], [5.654, 4.928, 6.92], [6.681, 10.021, 9.029], [6.077, 0.966, 9.281], [2.764, 6.576, 11.71], [0.241, 8.086, 11.465], [1.528, 4.77, 9.472], [6.353, 4.644, 8.366], [8.553, 8.902, 7.611], [7.225, 2.556, 15.084], [1.719, 0.686, 8.711], [5.724, 1.936, 12.844], [7.601, 3.78, 12.73], [9.416, 0.13, 11.691], [5.691, 3.819, 11.021], [9.868, 1.672, 11.561], [2.967, 1.622, 6.141], [2.766, 3.223, 5.83], [8.082, 9.222, 9.109], [2.188, 3.916, 8.199], [7.636, 7.849, 9.859], [0.755, 2.432, 11.154], [8.873, 7.211, 5.582], [7.969, 4.474, 8.576], [9.904, 9.843, 5.57], [2.728, 4.519, 6.784], [6.555, 3.34, 18.663], [0.227, 0.651, 6.111], [0.451, 7.987, 6.952], [4.494, 1.259, 5.648], [1.758, 2.452, 12.38], [9.013, 10.028, 10.192], [8.215, 4.434, 10.159], [2.415, 8.37, 9.524], [1.398, 1.488, 10.013], [2.554, 5.394, 10.591], [8.563, 2.838, 6.188], [4.812, 1.198, 10.391], [8.208, 5.837, 6.159], [7.095, 1.761, 10.313], [2.876, 1.287, 7.736], [8.383, 0.012, 12.918], [8.455, 3.114, 7.802], [5.592, 3.574, 6.054], [9.345, 7.315, 11.674], [9.53, 8.482, 6.398], [0.432, 0.506, 7.727], [6.58, 5.996, 6.111], [1.726, 0.815, 5.449], [0.837, 8.229, 9.969], [4.114, 5.325, 7.045], [0.811, 6.047, 8.738], [7.326, 1.817, 5.773], [7.127, 4.538, 11.371], [7.101, 8.395, 12.546], [7.688, 9.277, 13.846], [7.732, 7.444, 11.427], [1.43, 6.865, 7.486], [5.81, 2.216, 11.252], [1.761, 5.754, 6.335], [6.487, 3.148, 13.8], [6.366, 9.706, 14.654], [8.563, 4.352, 5.503], [3.306, 7.877, 10.804], [5.712, 1.647, 7.887], [6.905, 6.089, 11.643], [5.797, 2.002, 6.316], [5.351, 4.156, 14.262], [2.737, 7.598, 8.116], [9.898, 2.016, 5.807], [8.195, 3.071, 22.737], [9.669, 10.07, 24.122], [8.559, 1.518, 17.43], [9.67, 3.07, 24.122], [1.831, 8.32, 23.019], [8.452, 4.846, 17.114], [0.464, 4.818, 24.49], [2.944, 6.57, 22.734], [3.064, 1.052, 15.224], [5.665, 6.572, 22.54], [8.523, 1.322, 24.55], [3.272, 4.82, 24.548], [8.193, 6.574, 22.738], [1.292, 3.255, 18.687], [5.69, 2.95, 20.382], [0.587, 6.554, 20.389], [0.464, 8.321, 24.493], [1.309, 4.797, 20.955], [5.664, 10.071, 22.541], [5.746, 9.958, 20.303], [9.995, 1.146, 20.618], [8.035, 4.84, 19.033], [0.418, 3.07, 22.534], [5.713, 1.32, 24.497], [2.947, 3.071, 22.734], [8.524, 8.323, 24.551], [4.418, 3.069, 24.124], [3.561, 3.242, 17.334], [7.082, 1.322, 23.026], [3.271, 1.321, 24.547], [1.507, 6.374, 18.64], [4.757, 1.098, 19.465], [7.083, 4.822, 23.024], [3.476, 6.311, 16.691], [5.598, 6.69, 20.29], [0.867, 10.232, 20.045], [0.415, 10.069, 22.535], [6.731, 6.462, 18.677], [0.416, 6.571, 22.535], [8.525, 4.823, 24.55], [8.472, 0.987, 19.272], [7.08, 8.322, 23.027], [1.834, 4.819, 23.019], [3.854, 3.447, 20.155], [3.047, 2.076, 18.964], [3.198, 7.644, 18.222], [9.742, 9.816, 19.024], [4.415, 10.07, 24.125], [6.797, 8.3, 20.936], [1.205, 4.778, 15.965], [9.315, 6.299, 19.699], [2.213, 4.779, 17.572], [1.832, 1.321, 23.018], [9.669, 6.571, 24.122], [6.962, 1.28, 20.864], [5.713, 4.82, 24.494], [4.046, 6.066, 19.242], [4.416, 6.569, 24.124], [5.668, 3.07, 22.54], [2.586, 9.988, 16.356], [4.178, 9.113, 17.049], [9.061, 3.252, 19.735], [3.271, 8.32, 24.546], [2.701, 8.856, 14.597], [0.464, 1.322, 24.49], [1.912, 1.471, 20.774], [1.516, 8.458, 17.132], [6.658, 4.842, 20.846], [0.373, 2.996, 20.463], [2.943, 10.071, 22.735], [8.192, 10.072, 22.738], [5.712, 8.32, 24.499], [3.159, 0.175, 12.771], [9.299, 3.042, 16.016], [7.015, 10.089, 18.779], [1.292, 7.149, 12.279], [5.693, 4.8, 16.731], [8.772, 8.515, 14.775], [3.543, 6.197, 13.023], [2.054, 0.298, 18.401], [8.465, 8.158, 17.622], [0.634, 7.197, 15.018], [0.197, 9.612, 12.085], [4.535, 7.588, 14.717], [2.864, 3.615, 14.303], [5.975, 0.822, 16.584], [4.442, 8.518, 19.767], [1.468, 8.382, 20.732]]}, "structure_after_r2SCAN": {"cell_angstrom": [10.5, 10.5, 30.0], "elements": "O O O Si O Si Si Si Si O O O Si O O Si O O Si O Si O O Si O Si O Si O Si O O O O O Si O O Si O Si O O O O O O Si O O O O O O O Si O Si Si Si Si O Si O O O O O Si O O O O Hf O Hf Hf O O O O O O O O O Hf Hf O O O Hf O Hf O O O O Hf O Hf O O O Hf O Hf Hf O O O O Hf Hf Hf O Hf Hf O Hf O O O Hf Hf Hf O O O Hf O Hf O O O O O O O O Hf O O O Ba Pb O O Ba O O O Ba Ba O Pb Ba Ba O O", "tags": "1010011110010111110000110000100011111101010100100001000111101011010101002212212212222111212111222221221121112122122111121111221212211121211112221111111111111111", "positions_angstrom": [[0.511, 3.882, 10.304], [8.64, 5.703, 7.73], [2.593, 9.944, 9.3], [5.654, 4.928, 6.92], [6.681, 10.021, 9.029], [6.122, 0.985, 9.276], [2.821, 6.58, 11.664], [0.294, 8.094, 11.432], [1.545, 4.786, 9.461], [6.353, 4.644, 8.366], [8.553, 8.902, 7.611], [7.562, 2.719, 15.01], [1.719, 0.686, 8.711], [6.021, 1.961, 12.84], [7.862, 3.836, 12.624], [9.505, 0.157, 11.612], [5.808, 3.841, 11.039], [9.885, 1.708, 11.456], [2.967, 1.622, 6.141], [2.766, 3.223, 5.83], [8.082, 9.222, 9.109], [2.188, 3.916, 8.199], [7.62, 7.875, 9.88], [0.765, 2.49, 11.117], [8.873, 7.211, 5.582], [7.969, 4.474, 8.576], [9.904, 9.843, 5.57], [2.728, 4.519, 6.784], [7.055, 3.525, 18.349], [0.227, 0.651, 6.111], [0.451, 7.987, 6.952], [4.494, 1.259, 5.648], [1.751, 2.537, 12.344], [9.048, 10.042, 10.14], [8.274, 4.521, 10.132], [2.437, 8.378, 9.509], [1.45, 1.523, 10.003], [2.605, 5.394, 10.548], [8.563, 2.838, 6.188], [4.918, 1.234, 10.439], [8.208, 5.837, 6.159], [7.191, 1.803, 10.228], [2.876, 1.287, 7.736], [8.543, 0.049, 12.884], [8.455, 3.114, 7.802], [5.592, 3.574, 6.054], [9.399, 7.333, 11.602], [9.53, 8.482, 6.398], [0.432, 0.506, 7.727], [6.58, 5.996, 6.111], [1.726, 0.815, 5.449], [0.865, 8.222, 9.925], [4.114, 5.325, 7.045], [0.811, 6.047, 8.738], [7.326, 1.817, 5.773], [7.222, 4.613, 11.364], [7.247, 8.452, 12.607], [8.065, 9.26, 13.849], [7.785, 7.489, 11.448], [1.43, 6.865, 7.486], [5.971, 2.241, 11.255], [1.761, 5.754, 6.335], [6.786, 3.222, 13.725], [7.0, 9.643, 14.97], [8.563, 4.352, 5.503], [3.354, 7.886, 10.763], [5.712, 1.647, 7.887], [6.94, 6.145, 11.671], [5.797, 2.002, 6.316], [5.663, 4.275, 14.096], [2.737, 7.598, 8.116], [9.898, 2.016, 5.807], [8.683, 3.301, 22.424], [10.156, 10.3, 23.809], [9.197, 1.702, 17.143], [10.158, 3.3, 23.809], [2.319, 8.55, 22.706], [8.951, 5.045, 16.78], [0.952, 5.048, 24.177], [3.432, 6.8, 22.421], [3.242, 1.161, 14.919], [6.153, 6.802, 22.228], [9.011, 1.551, 24.238], [3.76, 5.05, 24.236], [8.681, 6.803, 22.425], [1.795, 3.446, 18.424], [6.172, 3.18, 20.073], [1.047, 6.775, 20.096], [0.952, 8.551, 24.18], [1.776, 5.024, 20.654], [6.152, 10.3, 22.228], [6.23, 10.172, 20.027], [10.455, 1.388, 20.344], [8.544, 5.058, 18.699], [0.906, 3.299, 22.221], [6.2, 1.55, 24.184], [3.434, 3.3, 22.421], [9.012, 8.552, 24.238], [4.906, 3.299, 23.811], [4.081, 3.375, 17.055], [7.57, 1.552, 22.713], [3.759, 1.551, 24.234], [2.035, 6.519, 18.405], [5.215, 1.284, 19.194], [7.571, 5.051, 22.711], [3.861, 6.55, 16.37], [6.111, 6.91, 19.966], [1.295, 10.44, 19.792], [0.903, 10.299, 22.222], [7.244, 6.684, 18.359], [0.904, 6.801, 22.222], [9.013, 5.053, 24.237], [8.957, 1.233, 18.982], [7.568, 8.552, 22.714], [2.321, 5.049, 22.706], [4.335, 3.662, 19.84], [3.51, 2.242, 18.71], [3.625, 7.854, 17.997], [10.168, 10.016, 18.804], [4.903, 10.3, 23.812], [7.298, 8.52, 20.614], [1.674, 4.819, 15.823], [9.806, 6.505, 19.365], [2.767, 4.923, 17.365], [2.32, 1.551, 22.705], [10.157, 6.801, 23.809], [7.433, 1.51, 20.566], [6.201, 5.05, 24.182], [4.6, 6.246, 18.845], [4.904, 6.799, 23.812], [6.156, 3.3, 22.227], [2.828, 10.149, 16.134], [4.476, 9.325, 16.755], [9.546, 3.481, 19.422], [3.759, 8.55, 24.234], [2.872, 8.964, 14.395], [0.952, 1.551, 24.177], [2.381, 1.685, 20.491], [1.837, 8.628, 17.004], [7.151, 5.067, 20.519], [0.842, 3.224, 20.17], [3.431, 10.301, 22.422], [8.68, 10.301, 22.425], [6.2, 8.55, 24.187], [3.041, 0.22, 12.531], [9.753, 3.219, 15.691], [7.466, 10.356, 18.484], [1.348, 7.145, 12.216], [6.175, 5.062, 16.469], [9.3, 8.449, 14.479], [3.614, 6.21, 12.964], [2.454, 0.513, 18.131], [8.855, 8.473, 17.285], [1.025, 7.156, 14.982], [0.303, 9.654, 11.968], [4.734, 7.744, 14.525], [3.19, 3.653, 14.122], [6.261, 1.035, 16.454], [4.93, 8.714, 19.472], [1.973, 8.589, 20.416]]}, "run_times": ["melt and quench of 2 cells with the learned potential PET-MAD, 64 runs (160 atoms): 2,989 to 5,808 s each on 4 vCPUs (AMD EPYC, Intel Xeon).", "r²SCAN relaxation, 128 runs (160 atoms): 133 to 1,210 s each on 16 vCPUs (AMD EPYC, Intel Xeon).", "HSE06 single point, 4 runs (160 atoms): 426 to 1,100 s each on 16 vCPUs (AMD EPYC, Intel Xeon)."]}